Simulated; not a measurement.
{"material": "Mg4Rh7P6", "space_group": "Im-3m (229)", "method": "Plane-wave PAW DFT in our DFT code, on a perfect, fully ordered crystal, which may really be disordered, or stable only at another pressure or temperature. The main method, r²SCAN, relaxed it at 0 K within its space group, and searched its primitive cell for a lower electronic or magnetic state. Its Fermi surface is in r²SCAN, PBEsol, LAK (the meta-GGA of Lebeda, Aschebrock and Kümmel), HSE06 and r²SCAN with spin–orbit coupling, all from that structure and any moments, with no further search. Spin–orbit coupling is left out unless it's named. The interpolated bands were cut into sheets at a row of energies, for a thermal mean at 295 K, and Chambers's formula was summed over the electrons' semiclassical orbits on them, without magnetic breakdown. Except in any section on phonons, the scattering isn't calculated. Every state is assumed to have either the same mean free path λ or the same relaxation time, whose size then cancels from the weak-field Hall coefficient. In PBEsol and r²SCAN with spin–orbit coupling the sheets are the program's coarser ones, since the run with the usual ones failed. The Hall tensors for assumed scattering in PBEsol and r²SCAN with spin–orbit coupling, at 295 K, and any bands' parts of them, come instead from further runs, in which our own code summed the weak-field limit of Chambers's formula over the sheets' triangles, with no orbits. Those sheets were cut at the usual accuracy, though in PBEsol and r²SCAN with spin–orbit coupling without the program's optional refinement.", "definitions": "The Hall tensor R is that of E = (R B) × J, and is negative for electrons. Its mean is a third of its trace. The Hall density is 1/|eR|, from that mean, and counts the carriers only for a single round pocket. ρλ is the resistivity times an equal path, and its mean is that of the mean conductivity. The Hall mobility is the size of the mean R over the mean resistivity, so in an anisotropic metal it mixes directions. It's left out where the anisotropy is extreme, or puts it above the mobility for every choice of axes. The ballistic conductance is per area of the named plane. x lies along a, y in the plane of a and b, and z at right angles to both.", "tests": "Our tests, as shares of a Hall tensor's largest component (or of 0.5e-10 m³/C, if that is more), for assumed scattering: in the main method, finer meshes and sheets moved about 4,000 metals' tensors at 0 K by a median 0.3%, about one in 100 by over 10%, and the worst by 56%. Our own sum over the triangles stands in for the orbits where the usual sheets failed, where ρλ differs over tenfold between directions, or where the tensors at 0 and 295 K lie very far apart. In PBEsol, VASP with BoltzTraP2 repeated 131 cells of up to 8 atoms within a median 2.5% for equal paths and 5% for equal times, though a tenth were over about 20% off, and the worst 73%. The finer settings moved the mean transverse magnetoresistance at 100 T nm by a median 0.3% of itself and up to 20%, where it's over 0.001%. HSE06's k-mesh is twice as coarse as the others', and neither it nor the phonons' meshes were tested.", "lab_check": "Our Hall coefficients missed their lab check, which was fixed beforehand for equal paths. In 15 nonmagnetic compounds at room temperature, two of them silicides and none an aluminide, the main method's differed from the measured ones by a median 59%, with one sign wrong, and 5 of 14 elements' signs were wrong too. For equal times the compounds' differed by 57%, with no sign wrong. With the phonons' own scattering they differed by 39%, with no sign wrong, in the 14 that gave a value. Most of the measurements are of films or were read off figures, and three doubtful ones were left out. Other studies of three of our worst misses, which we looked for only afterwards, differ from those used by up to tenfold and lie nearer to ours, so these figures may overstate our errors up to twofold.", "doubts": ["Some of these results are doubtful; see the notes after them."], "with_the_phonons'_scattering": "Its phonons weren't calculated, so its stability is unchecked too.", "Hall_coefficient_at_295_K_for_assumed_scattering_1e-10_m3_C": {"r²SCAN": {"equal_mean_free_paths": 9.28, "equal_relaxation_times": 12.2}, "PBEsol": {"equal_mean_free_paths": 7.23, "equal_relaxation_times": 10.9}, "LAK": {"equal_mean_free_paths": 10.8, "equal_relaxation_times": 11.3}, "HSE06": {"equal_mean_free_paths": 11.5, "equal_relaxation_times": 10.6}, "r²SCAN with spin–orbit coupling": {"equal_mean_free_paths": 9.85, "equal_relaxation_times": 12.4}}, "its_mean_for_equal_paths": {"sign": "All 5 methods with a value have it positive, though they share that assumption.", "range_across_methods_1e-10_m3_C": 4.27, "as_percent_of_their_mean_size": 44.0}, "from_that_mean": {"r²SCAN": {"sign": "as of holes", "Hall_density_1e22_per_cm3": 0.673, "Hall_density_per_atom": 0.0957, "Hall_mobility_for_each_nm_of_path_cm2_V_s": 3.06}, "PBEsol": {"sign": "as of holes", "Hall_density_1e22_per_cm3": 0.864, "Hall_density_per_atom": 0.123, "Hall_mobility_for_each_nm_of_path_cm2_V_s": 2.51}, "LAK": {"sign": "as of holes", "Hall_density_1e22_per_cm3": 0.577, "Hall_density_per_atom": 0.0821, "Hall_mobility_for_each_nm_of_path_cm2_V_s": 3.47}, "HSE06": {"sign": "as of holes", "Hall_density_1e22_per_cm3": 0.543, "Hall_density_per_atom": 0.0772, "Hall_mobility_for_each_nm_of_path_cm2_V_s": 3.67}, "r²SCAN with spin–orbit coupling": {"sign": "as of holes", "Hall_density_1e22_per_cm3": 0.634, "Hall_density_per_atom": 0.0901, "Hall_mobility_for_each_nm_of_path_cm2_V_s": 3.2}}, "by_band_in_r²SCAN_for_equal_paths": {"about": "The bands near the Fermi level, upwards in energy, but for those with next to no part. Two that a screw axis sticks together on a face of the zone count as one.", "bands": [{"percent_of_the_conductivity": 10.4, "part_of_the_mean_Hall_coefficient_1e-10_m3_C": 2.35}, {"percent_of_the_conductivity": 28.9, "part_of_the_mean_Hall_coefficient_1e-10_m3_C": 4.23}, {"percent_of_the_conductivity": 59.6, "part_of_the_mean_Hall_coefficient_1e-10_m3_C": 3.74}, {"percent_of_the_conductivity": 1.1, "part_of_the_mean_Hall_coefficient_1e-10_m3_C": -1.04}]}, "magnetoresistance": {"about": "The rise of the resistivity in a field, in % and to no finer than 0.001, for equal paths. It depends only on the field times the path. A mean is over fields and currents along x, y and z. These values have no lab check.", "transverse_mean": {"r²SCAN": {"100 T nm": 1.2, "1000 T nm": 25.0}, "PBEsol": {"100 T nm": 1.6, "1000 T nm": 31.0}, "LAK": {"100 T nm": 0.82, "1000 T nm": 20.0}, "HSE06": {"100 T nm": 0.72, "1000 T nm": 19.0}, "r²SCAN with spin–orbit coupling": {"100 T nm": 0.98, "1000 T nm": 24.0}}, "longitudinal_mean": {"r²SCAN": {"100 T nm": 0.54, "1000 T nm": 11.0}, "PBEsol": {"100 T nm": 0.69, "1000 T nm": 14.0}, "LAK": {"100 T nm": 0.4, "1000 T nm": 9.2}, "HSE06": {"100 T nm": 0.38, "1000 T nm": 8.5}, "r²SCAN with spin–orbit coupling": {"100 T nm": 0.46, "1000 T nm": 11.0}}}, "Fermi_surface": {"r²SCAN": {"rho_lambda_1e-16_ohm_m2": 30.3, "mean_speed_1e5_m_s": 3.63, "ballistic_conductance_1e15_S_m2": {"(001)": 0.234, "(110)": 0.249, "(111)": 0.258}}, "PBEsol": {"rho_lambda_1e-16_ohm_m2": 28.8, "mean_speed_1e5_m_s": 3.5, "ballistic_conductance_1e15_S_m2": {"(001)": 0.248, "(110)": 0.262, "(111)": 0.27}}, "LAK": {"rho_lambda_1e-16_ohm_m2": 31.2, "mean_speed_1e5_m_s": 3.79, "ballistic_conductance_1e15_S_m2": {"(001)": 0.224, "(110)": 0.241, "(111)": 0.253}}, "HSE06": {"rho_lambda_1e-16_ohm_m2": 31.4, "mean_speed_1e5_m_s": 4.33, "ballistic_conductance_1e15_S_m2": {"(001)": 0.22, "(110)": 0.24, "(111)": 0.253}}, "r²SCAN with spin–orbit coupling": {"rho_lambda_1e-16_ohm_m2": 30.8, "mean_speed_1e5_m_s": 3.48, "ballistic_conductance_1e15_S_m2": {"(001)": 0.229, "(110)": 0.245, "(111)": 0.256}}}, "at_0_K": {"Hall_coefficient_1e-10_m3_C": {"r²SCAN": {"equal_mean_free_paths": 12.2, "equal_relaxation_times": 14.1}}, "largest_change_of_a_component_with_finer_meshes_and_sheets_in_r²SCAN": {"equal_mean_free_paths": {"1e-10_m3_C": 0.018, "percent_of_the_largest_component": 0.2}, "equal_relaxation_times": {"1e-10_m3_C": 0.003, "percent_of_the_largest_component": 0.0}}}, "copper_calculated_likewise": {"Hall_coefficient_at_295_K_1e-10_m3_C": {"with_the_phonons'_scattering": {"r²SCAN": -0.399, "PBEsol": -0.389, "RPBE": -0.477}, "equal_mean_free_paths": {"r²SCAN": -0.357, "PBEsol": -0.358, "LAK": -0.35, "HSE06": -0.375}, "equal_relaxation_times": {"r²SCAN": -0.452, "PBEsol": -0.453, "LAK": -0.444, "HSE06": -0.472}}, "transverse_magnetoresistance_at_100_T_nm_percent": {"r²SCAN": 0.027, "PBEsol": 0.027, "LAK": 0.027, "HSE06": 0.028}}, "structure_in_r²SCAN": {"conventional_cell": {"lengths_A": [7.8496, 7.8496, 7.8496], "angles_deg": [90.0, 90.0, 90.0]}, "primitive_vectors_A": [[-3.9248, 3.9248, 3.9248], [3.9248, -3.9248, 3.9248], [3.9248, 3.9248, -3.9248]], "fractional_sites": [["Mg", 0.5, 0.5, 0.5], ["Mg", 0.0, 0.0, 0.5], ["Mg", 0.0, 0.5, 0.0], ["Mg", 0.5, 0.0, 0.0], ["Rh", 0.0, 0.0, 0.0], ["Rh", 0.5, 0.75, 0.25], ["Rh", 0.5, 0.25, 0.75], ["Rh", 0.25, 0.5, 0.75], ["Rh", 0.75, 0.5, 0.25], ["Rh", 0.75, 0.25, 0.5], ["Rh", 0.25, 0.75, 0.5], ["P", 0.0, 0.3199, 0.3199], ["P", 0.0, 0.6801, 0.6801], ["P", 0.3199, 0.0, 0.3199], ["P", 0.6801, 0.0, 0.6801], ["P", 0.3199, 0.3199, 0.0], ["P", 0.6801, 0.6801, 0.0]]}, "notes_on_the_results": {"doubts": ["In HSE06 the program warned of a possible lower state, with a gap or unpaired spins, though true metals can get that warning too. None was searched for."]}, "run_times": ["r²SCAN relaxation of the crystal, with a search for lower electronic states, in our DFT code (17 atoms): 77 s on 32 vCPUs (AMD EPYC).", "r²SCAN Fermi sheets at 295 K, with their orbits in a magnetic field, in our DFT code (17 atoms): 625 s on 16 vCPUs (Intel Xeon).", "r²SCAN Fermi sheets at 0 K, with their orbits in a magnetic field, in our DFT code, 2 runs (17 atoms): 14 to 34 s each on 16 vCPUs (AMD EPYC).", "PBEsol Fermi sheets at 295 K, with their orbits in a magnetic field, in our DFT code, in which at least one calculation stopped for want of memory: 72 s on 16 vCPUs (AMD EPYC).", "PBEsol Fermi sheets at 295 K, with their orbits in a magnetic field, in our DFT code (17 atoms): 28 s on 16 vCPUs (Intel Xeon).", "LAK Fermi sheets at 295 K, with their orbits in a magnetic field, in our DFT code (17 atoms): 167 s on 16 vCPUs (Intel Xeon).", "HSE06 Fermi sheets at 295 K, with their orbits in a magnetic field, in our DFT code (17 atoms): 94 s on 16 vCPUs (AMD EPYC).", "r²SCAN with spin–orbit coupling Fermi sheets at 295 K, with their orbits in a magnetic field, in our DFT code, in which at least one calculation stopped for want of memory: 220 s on 16 vCPUs (Intel Xeon).", "r²SCAN with spin–orbit coupling Fermi sheets at 295 K, with their orbits in a magnetic field, in our DFT code (17 atoms): 47 s on 16 vCPUs (Intel Xeon).", "PBEsol Fermi sheets at 295 K, for the sum over their triangles, in our DFT code (17 atoms): 29 s on 16 vCPUs (Intel Xeon).", "r²SCAN with spin–orbit coupling Fermi sheets at 295 K, for the sum over their triangles, in our DFT code (17 atoms): 58 s on 16 vCPUs (AMD EPYC)."]}